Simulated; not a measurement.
{"formula": "TlMn2SbCl8", "space_group": "C2/m", "property": "band gap", "method": {"name": "HSE06, without phonons or spin–orbit coupling, but for the values that name the coupling", "program": "our DFT code", "known_error": "In our tests on 44 magnetic insulators of 3d metals, HSE06 missed the measured gap, mostly an edge of absorption, by 0.7 eV on average, and was usually too wide."}, "notes": ["Whether the gap is direct is judged in the zone of the magnetic cell, which is twice as large as the crystal's primitive cell and folds its bands.", "Excitations within a partly filled d shell can absorb light far below this gap.", "That is with the moments along c, and is only an estimate, since a magnet's band edges may be other states in the two methods.", "The remaining notes are on the crystal's structure and ground state.", "r²SCAN+U+rVV10 can choose the wrong magnetic order, or give one to a crystal that really has none."], "caution": "The crystal's structure or ground state is in some doubt; see the notes after the results.", "structure": {"cell": {"a": 13.771, "b": 7.022, "c": 7.235, "beta": 106}, "sites": [["Tl", "2a", 0, 0, 0], ["Mn", "4i", 0.2148, 0, 0.6527], ["Sb", "2d", 0, 0.5, 0.5], ["Cl", "4i", 0.188, 0, 0.3269], ["Cl", "4i", 0.3961, 0, 0.7691], ["Cl", "8j", 0.1121, 0.246, 0.7441]], "relaxed_in": "r²SCAN+U+rVV10 (U = 1.7 eV on Mn)", "starting_structure": "a calculated one from the Alexandria database"}, "values": {"band_gap_eV": 3.21, "gap_type": "direct", "least_direct_gap_eV": 3.21, "band_gap_with_spin_orbit_eV": 3.1, "sizes_of_the_largest_moments_within_atomic_spheres_μB": {"Mn": 4.29}}, "ground_state": {"method": "r²SCAN+U+rVV10", "program": "our DFT code", "energy_above_hull_meV_per_atom": 136, "band_gap_eV": 2.65, "band_gap_with_spin_orbit_eV": 2.54, "magnetic_order": "antiferromagnetic"}, "repeats": [{"of": "a hybrid functional", "report": ["VASP repeated HSE06 on the ground state's structure, at the same band edges, and found a gap of 3.22 eV. It ran on a coarse k-mesh. Its gap is corrected by the change in our DFT code's from that mesh to a finer one, which is +0.01 eV and is included in that figure.", "Moments in HSE06: Mn 4.29 (4.27 before) μB, with a net moment of 0.00 μB per formula unit."], "run_times": {"this_calculation": ["Our DFT code, HSE06 single point with band energies (24 atoms, 2 k-points, bands at 1 k-point, spin-polarised): 15 s on 16 vCPUs (Intel Xeon)."]}}], "notes_on_the_results": {"notes": ["The gap with spin–orbit coupling is HSE06's, less the 0.11 eV that the coupling takes from the gap in r²SCAN+U+rVV10 on this structure.", "The remaining notes are on the crystal's structure and ground state.", "The crystal's relaxation moved far from the starting structure."]}, "run_times": {"this_property": ["Our DFT code, HSE06 single point with band energies (24 atoms, 12 k-points, bands at 6 k-points, spin-polarised): 49 s on 32 vCPUs (Intel Xeon)."]}}